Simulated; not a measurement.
{"material": "amorphous Hf₀.₈P₀.₂O₂.₁ on Ge", "family": "amorphous insulators on silicon, germanium and other cubic channels", "design": {"channel": "Ge", "host": "Hf", "guest": "P", "share": 0.2, "nitrogen": 0}, "what": "band alignment of amorphous Hf₀.₈P₀.₂O₂.₁ and Ge(001), as the mean of 10 stacks", "method": "A stack is periodic, with two abrupt interfaces on Ge(001), and has no native oxide, interlayer, hydrogen or fixed charge. The insulator has just enough extra anions to take the electrons of the faces' cut bonds. The insulator was melted and quenched between the faces by the learned potential PET-MAD, with every mass set to 25 u, under restraints that keep the channel whole, its back bonds free of anions, the anions apart and the film unpolarised. Then r²SCAN relaxed it for up to about eight steps at one k-point, with the channel's inner planes held, and lined up the two sides by the potentials at their atoms. The insulator's edges are medians over 6 cells of the glass alone, which PET-MAD quenched and r²SCAN relaxed. They are from PBE0 with 1/ε∞ of exact exchange, in one snapshot of PET-MAD's zero-point and 300 K vibrations. The channel's edges are HSE06's at r²SCAN's lattice, with the valence edge raised as spin–orbit coupling raises r²SCAN's. The code is our DFT code, but for the channel's lattice and spin–orbit shift and the glass's ε∞, which are VASP's. The optical permittivity is from r²SCAN in VASP.", "check_against_measurements": {"summary": "This method failed its check, against internal photoemission from one group on 12 channels and photoemission from seven groups on silicon. Between channels, a change in the insulator's conduction edge over the channel's valence edge was 0.68 eV off (root mean square), where 0.5 was allowed and predicting no change gives 0.70. A change of insulator was 0.69 eV off for electrons, against 0.64, and 0.87 for holes, against 0.92. Without silica, both were about twice as far off as predicting no change. Against internal photoemission, the conduction edges of insulators other than silica lay 0.5 eV too low on silicon, on average, and 0.5 eV too high on germanium. Barriers for holes were 0.7 eV too high on average, and Al₂O₃'s and HfO₂'s on silicon 0.9 to 2.3 eV too high. Nine of the alloy channels weren't compared, SiGe among them. The channel's gap, which the barrier for electrons subtracts, is unchecked, as are the density, the permittivity and the bonds.", "properties": {}}, "caveats": ["The potential feels no long-range field, and it sets where the ions near the interface end up, and so the interface's dipole. Melting eight pairs again in r²SCAN moved their mean barriers by up to 0.7 eV, and the standard errors leave that out.", "A stack has a gap if r²SCAN gives it over 0.3 eV at its one k-point. The others are averaged in, and the mean is unsound if they are the majority.", "By our own rule, a cell is partly crystallised if its cations' strongest Bragg peak is over half a perfect crystal's. Glassy ones have 0.15 to 0.4 of it, and some lie between.", "The hybrid's gaps of these glasses can miss those of real films by about 2 eV either way. Silica's is 9.9 eV against a measured 8.9 (Afanas'ev and Stesmans, 2000)."], "against_photoemission": "This very pair wasn't compared. In the check's HfO₂ on Ge, the insulator's conduction edge over the channel's valence edge is 0.52 eV above one group's measured value, and the barrier for holes is within 0.1 eV of what follows from that group's gap of the insulator. This design may miss by another amount.", "percent_of_stacks_with_a_gap": 90.0, "channel_gap_ev": 0.618, "values": {"electron_barrier_ev": 3.07, "hole_barrier_ev": 3.269, "insulator_gap_ev": 6.957, "density_g_cm3": 6.86, "optical_permittivity": 3.369}, "standard_errors_of_sampling": {"electron_barrier_ev": 0.182, "hole_barrier_ev": 0.193, "insulator_gap_ev": 0.119, "density_g_cm3": 0.131, "optical_permittivity": 0.061}, "standard_deviation_between_stacks_ev": 0.497, "with_the_glass_edges_from": {"r2scan": {"electron_barrier_ev": 2.168, "hole_barrier_ev": 2.053}, "hse06": {"electron_barrier_ev": 2.591, "hole_barrier_ev": 2.765}, "dielectric_dependent_pbe0_at_rest": {"electron_barrier_ev": 3.129, "hole_barrier_ev": 3.42}}, "partly_crystallised_but_counted_with_the_rest": {"stacks": "0 of 10", "cells_of_the_glass": "0 of 6"}, "definitions": "The barrier for holes is the channel's valence edge less the insulator's, and that for electrons is the insulator's conduction edge less the channel's. By our own rule, the glass's valence edge passes over one filled level for every 20 anions, which in oxides usually puts it 0.2 to 0.7 eV under the highest, and with nitrogen can put it further. Its conduction edge passes over up to as many empty levels that are spread over fewer than ten atoms.", "run_times": ["r²SCAN and HSE06 on the channel's crystal in our DFT code (8 atoms): 44 s on 16 vCPUs (Intel Xeon).", "melt, quench and vibrations of the glass with PET-MAD, 6 runs (93 atoms): 1,009 to 1,897 s each on 4 vCPUs (AMD EPYC, Intel Xeon).", "r²SCAN relaxation of the glass in our DFT code, 6 runs (93 atoms): 113 to 845 s each on 16 vCPUs (AMD EPYC).", "levels of the glass in our DFT code, once with HSE06 and twice with dielectric-dependent PBE0, 6 runs (93 atoms): 370 to 1,429 s each on 16 vCPUs (AMD EPYC, Intel Xeon).", "melt and quench of the insulator on the channel with PET-MAD, 10 runs (228 atoms): 677 to 1,354 s each on 16 vCPUs (AMD EPYC, Intel Xeon).", "r²SCAN relaxation of the stack in our DFT code, 10 runs (228 atoms): 340 to 886 s each on 16 vCPUs (AMD EPYC, Intel Xeon)."]}